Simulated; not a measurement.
{"formula": "TlBa2SbO6", "space_group": "Fm-3m", "property": "dielectric response", "method": {"name": "r²SCAN perturbation theory, at 0 K", "program": "dft", "known_error": "In our tests against measurements, in r²SCAN, electronic permittivities were typically 5% off (81 crystals)."}, "notes": ["The values leave out spin–orbit coupling."], "caution": "Some of these results are doubtful; see the notes after them.", "structure": {"cell": {"a": 8.42}, "sites": [["Tl", "4a", 0, 0, 0], ["Ba", "8c", 0.25, 0.25, 0.25], ["Sb", "4b", 0.5, 0.5, 0.5], ["O", "24e", 0.2642, 0, 0]], "relaxed_in": "r²SCAN", "starting_structure": "a calculated one from the Open Quantum Materials Database"}, "values": {"static_permittivity": null, "electronic_permittivity": null, "ionic_permittivity": null, "refractive_index": null, "principal_refractive_indices": null, "birefringence": null, "reflectance_below_the_gap": null, "electronic_polarisability_Å3_per_formula_unit": null, "static_permittivity_tensor": null, "electronic_permittivity_tensor": null, "born_charges_e": null, "infrared_active_frequencies_cm-1": null, "permittivity_that_each_adds": null, "other_optical_frequencies_cm-1": null, "highest_polar_longitudinal_frequency_cm-1": null}, "ground_state": {"method": "r²SCAN", "program": "dft", "energy_above_hull_meV_per_atom": 5, "magnetic_order": "none"}, "notes_on_the_results": {"notes": ["The numbers that follow are only as calculated, and are too unsure to count as results. In r²SCAN the least direct gap is only 0.21 eV, under our limit of 0.3 eV, below which the response to a field may not be converged.", "Electronic permittivity ε∞, with the ions held: 5.36. Well below the gap and above the vibrations, the mean gives a refractive index of 2.315. The least direct gap is only 0.21 eV in r²SCAN, whose gaps are usually too narrow, so the electronic permittivity and the figures that grow with it may be too large. In our tests r²SCAN's ε∞ was 7% above measurement in GaAs, but 29% in Cu₂O, whose band edge has d states.", "Born charges in e, as means over directions: Tl +3.90, Ba +2.72, Sb +5.22, O −2.43 (principal values −3.75, −1.77 and −1.77).", "The static permittivity is too unsure to count as a result. A vibration at Γ is imaginary, at 113i cm⁻¹, so in r²SCAN the crystal would distort, unless zero-point motion or heat holds it. The ions' response holds only at a minimum. Moving the atoms along the vibration at 113i cm⁻¹ would lower the space group to I4/m, R-3 or C2/m, or further, depending on how its components are combined. As calculated, the static permittivity would be 26.1.", "Optical vibrations at Γ, without the longitudinal shift, in cm⁻¹: 113i (×3), 100 (×3), 104* (×3), 155* (×3), 187 (×3), 284* (×3), 322 (×3), 420 (×2), 608* (×3), 731. Those marked * are infrared-active. The lowest optical vibration's kinetic energy is 100% O, and the highest one's 100% O. With the field that a long polar wave brings, the polar vibrations reach 698 cm⁻¹ at most, so the highest frequency is still the 731 of one that isn't polar.", "The remaining notes are on the crystal's structure and ground state.", "The crystal lies 5 meV per atom above another structure of this formula, one built by analogy with a form of Ba₂LaSbO₆, in space group R-3.", "In r²SCAN, a gap as narrow as this crystal's is often half the real one, or less."]}, "run_times": {"this_property": ["r²SCAN DFPT Γ-point phonons, permittivity and Born charges with their ground state (10 atoms, 7×7×7 k-mesh, further k-points of its own for the field's response): 48 s on 16 vCPUs (AMD EPYC)."]}}